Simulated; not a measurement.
{"formula": "MgNiGe2", "space_group": "Cmcm", "property": "electric field gradients and quadrupole couplings", "method": {"name": "r²SCAN", "program": "our DFT code", "known_error": "In our tests on 74 crystals, 83 quadrupole couplings of various elements lay typically 10% from the measured ones, and within 25% four times in five, though small ones can be far off."}, "notes": ["The gradients are for atoms at rest. Vzz is the tensor's principal value of largest size. A coupling is the size of eQVzz/h, for the isotope's tabulated quadrupole moment Q (Stone, IAEA, INDC(NDS)-0833, 2021).", "The gradient at Ni is less sure than the known error says. In our repeats of gradients over 0.3 × 10²¹ V/m² that passed our other checks, our DFT code's and VASP's sizes differed by over a quarter at 17 of 48 sites of Ni and 12 of 44 of Ir, against 4% of all others."], "caution": "Some of these results are doubtful; see the notes after them.", "structure": {"cell": {"a": 3.715, "b": 9.338, "c": 7.196}, "sites": [["Mg", "4c", 0, 0.0648, 0.25], ["Ni", "4c", 0, 0.7848, 0.25], ["Ge", "8f", 0, 0.3556, 0.0448]], "relaxed_in": "r²SCAN", "starting_structure": "a calculated one from the Alexandria database"}, "values": {"sites": {"Mg": {"Vzz_1e21_V_per_m2": -1.62, "asymmetry": 0.89, "Vzz_axis": "along b (towards a neighbouring Ni)", "isotope": "25Mg", "quadrupole_coupling_size_MHz": 7.81, "highest_NQR_line_MHz": 2.1}, "Ni": {"Vzz_1e21_V_per_m2": -0.45, "asymmetry": 0.25, "isotope": "61Ni", "quadrupole_coupling_size_MHz": 1.78, "highest_NQR_line_MHz": 0.9}, "Ge": {"Vzz_1e21_V_per_m2": 7.88, "asymmetry": 0.05, "isotope": "73Ge", "quadrupole_coupling_size_MHz": 37.3, "highest_NQR_line_MHz": 6.22}}}, "ground_state": {"method": "r²SCAN", "program": "our DFT code", "energy_above_hull_meV_per_atom": 85, "magnetic_order": "none"}, "notes_on_the_results": {"notes": ["At Ni and Ge, a coarser mesh of k-points may change the gradient by up to a quarter, or by 0.04 × 10²¹ V/m² where it is small.", "Where the asymmetry is near 1, Vzz's sign and axis say little."]}, "run_times": {"this_property": ["Our DFT code, r²SCAN single point with electric field gradients, 2 runs (8 atoms): 14 s (1,470 k-points) and 25 s (3,456 k-points) on 16 vCPUs (AMD EPYC)."]}}